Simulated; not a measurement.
{"formula": "Ca2HfSe4", "space_group": "Pbam", "property": "electric field gradients and quadrupole couplings", "method": {"name": "r²SCAN+rVV10", "program": "dft", "known_error": "In our tests on 74 crystals, 83 quadrupole couplings of various elements lay typically 10% from the measured ones, and within 25% four times in five, though small ones can be far off."}, "notes": ["The gradients are for atoms at rest. Vzz is the tensor's principal value of largest size. A coupling is the size of eQVzz/h, for the isotope's tabulated quadrupole moment Q (Stone, IAEA, INDC(NDS)-0833, 2021). A site's number counts its element's sites in the structure's order.", "Spin–orbit coupling is left out, which can move the gradients at and beside Hf. In our tests it moved some heavy elements' by next to nothing, and Bi's in Bi₂Se₃ by over half.", "The remaining notes are on the crystal's structure and ground state.", "The gap in r²SCAN+rVV10 is typically 20 to 30% too narrow, by our tests."], "structure": {"cell": {"a": 7.296, "b": 12.196, "c": 4.007}, "sites": [["Ca", "4g", 0.0981, 0.3173, 0], ["Hf", "2b", 0, 0, 0.5], ["Se", "4g", 0.239, 0.0463, 0], ["Se", "4h", 0.1182, 0.7955, 0.5]], "relaxed_in": "r²SCAN+rVV10", "starting_structure": "a calculated one from the Alexandria database"}, "values": {"sites": {"Ca": {"Vzz_1e21_V_per_m2": 2.07, "asymmetry": 0.67, "Vzz_axis": "at 71° to its shortest bond (to Se)", "isotope": "43Ca", "quadrupole_coupling_size_MHz": 2.04, "highest_NQR_line_MHz": 0.416}, "Hf": {"Vzz_1e21_V_per_m2": -14.1, "asymmetry": 0.14, "isotope": "177Hf", "quadrupole_coupling_size_MHz": 1149, "highest_NQR_line_MHz": 246}, "Se1": {"Vzz_1e21_V_per_m2": -4.96, "asymmetry": 0.58}, "Se2": {"Vzz_1e21_V_per_m2": 2.34, "asymmetry": 0.47}}}, "ground_state": {"method": "r²SCAN+rVV10", "program": "dft", "energy_above_hull_meV_per_atom": 53, "magnetic_order": "none"}, "run_times": {"this_property": ["r²SCAN+rVV10 single point with electric field gradients (14 atoms, 135 k-points): 11 s on 16 vCPUs (AMD EPYC)."]}}